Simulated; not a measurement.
{"formula": "SrSeO4", "space_group": "P2_1/c", "property": "relaxed structure and ground state", "method": {"name": "r²SCAN0", "program": "dft", "in_general": "The crystal is relaxed with density functional theory in a plane-wave PAW code, using r²SCAN0, a hybrid of r²SCAN with a quarter of exact exchange, with spin. DFT starts from a learned potential's guess (PET-MAD or PET-OMat) where that lies near the starting structure, and from the starting structure too where the guess goes far. A few collinear magnetic orders are tried wherever a moment survives, and the relaxation keeps the starting symmetry unless such an order lowers it. All this is at 0 K, for perfectly ordered crystals, without zero-point energy, spin–orbit coupling, a Hubbard U or long-range dispersion forces. Here r²SCAN relaxes each crystal first and searches its magnetic orders. r²SCAN0 then relaxes it again on a coarser k-mesh, and its energy is corrected to the usual mesh by the change that r²SCAN shows between the two. In HSE06, where we tested it, that leaves an error of about 2 meV per atom in an insulator, and up to 20 in a metal. Where both functionals give a crystal no moments and a gap of over 0.15 eV, and r²SCAN shows that the coarser mesh displaces its structure, that is corrected in the same way."}, "values": {"volume_Å3_per_atom": 14.35, "density_g_per_cm3": 4.45, "formation_energy_eV_per_atom": -1.86, "band_gap_eV": 7.44, "least_direct_gap_eV": 7.47, "magnetic_order": "none"}, "structure": {"cell": {"a": 6.846, "b": 7.312, "c": 8.616, "beta": 127.01}, "sites": [["Sr", "4e", 0.1792, 0.1566, 0.2799], ["Se", "4e", 0.3084, 0.665, 0.1933], ["O", "4e", 0.1189, 0.6628, 0.6152], ["O", "4e", 0.1918, 0.5054, 0.2457], ["O", "4e", 0.3284, 0.6094, 0.0204], ["O", "4e", 0.4135, 0.2151, 0.125]], "relaxed_in": "r²SCAN0", "starting_structure": "a measured one from the Crystallography Open Database", "before_relaxation": {"space_group": "P2_1/c", "cell": {"a": 6.874, "b": 7.34, "c": 8.656, "beta": 127.08}, "sites": [["Sr", "4e", 0.1779, 0.1577, 0.2792], ["Se", "4e", 0.3078, 0.6651, 0.1936], ["O", "4e", 0.1158, 0.6625, 0.6154], ["O", "4e", 0.1932, 0.5052, 0.2484], ["O", "4e", 0.3257, 0.6094, 0.0192], ["O", "4e", 0.412, 0.2167, 0.1248]]}}, "measured": ["Measured at an unlisted temperature: a = 6.874 Å, b = 7.340 Å, c = 8.656 Å and β = 127.08° (Effenberger and Pertlik, Zeitschrift für Kristallographie, 1986; COD 9014342). The relaxed volume is 1.1% smaller. In the measured cell, the relaxed fractional coordinates put every atom within 0.03 Å of its measured place."], "notes_on_the_results": {"notes": ["Relaxed SrSeO₄: space group P2_1/c, 24 atoms in the primitive cell, 14.35 Å³ per atom, 4.45 g/cm³", "Neighbours: Sr has 9 O at 2.56 to 2.99 Å [1 more O at 3.30 Å]. Se has 4 O (2 at 1.62 and 2 at 1.63 Å) [SeO₄ tetrahedron, angles 104 to 114°]. O1 has 1 Se at 1.63 Å and 3 Sr (1 at 2.63, 1 at 2.72 and 1 at 2.99 Å). O2 has 1 Se at 1.62 Å and 2 Sr at 2.58 and 2.65 Å. O3 has 1 Se at 1.63 Å and 2 Sr at 2.56 and 2.73 Å. O4 has 1 Se at 1.62 Å and 2 Sr at 2.56 and 2.67 Å.", "Formation energy: −1.860 eV per atom, from fcc Sr (space group Fm-3m, ferromagnetic in the lowest state that our search found in r²SCAN0, unlike the real metal), trigonal Se (space group P3_121) and O₂ molecules.", "Magnetism: no moments.", "r²SCAN had relaxed the crystal to 14.57 Å³ per atom.", "Band gap (r²SCAN0): 7.44 eV, indirect, from the zone-boundary point k = (0.5, 0, 0) to Γ. The least direct gap is 7.47 eV, at Γ. On this structure r²SCAN's gap is 4.99 eV, and its least direct gap is 5.00 eV. Here k is in the reciprocal axes of the conventional cell."]}, "run_times": {"this_calculation": ["The learned potential PET-MAD, first guess at the structure, which DFT may not use (24 atoms): 9 s on 4 vCPUs (Intel Xeon).", "r²SCAN single point, 3 runs (24 atoms): from 7 s (120 k-points) to 11 s (36 k-points, spin-polarised) on 16 vCPUs (AMD EPYC), summing to 27 s.", "r²SCAN single point (24 atoms, 12 k-points): 7 s on 4 vCPUs (AMD EPYC).", "r²SCAN relaxation (24 atoms, 36 k-points, 4 steps): 7 s on 16 vCPUs (AMD EPYC).", "r²SCAN0 relaxation (24 atoms, 12 k-points, 5 steps): 85 s on 16 vCPUs (AMD EPYC).", "r²SCAN single point with band energies, 2 runs (24 atoms, 36 k-points): 6 s (bands at 22 k-points) and 10 s (bands at 89 k-points) on 16 vCPUs (AMD EPYC).", "r²SCAN0 single point with band energies (24 atoms, 20 k-points, bands at 1 k-point): 38 s on 16 vCPUs (AMD EPYC).", "Together these used 47 vCPU-minutes."]}}